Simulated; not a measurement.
{"fragment": "H", "formula": "H", "face": "C54-TiSi₂(111)", "about": "Part of a network of reactions for the thermal atomic layer deposition of TiSi2 on itself. The slab was cut from the crystal at rev-vdW-DF2's lattice (a = 4.805, b = 8.267, c = 8.541 Å), and is 6.9 Å thick, with its lowest 42% of atoms held and Si outermost. In rev-vdW-DF2 it had the lowest surface energy of 26 endings of 9 low-index faces that aren't polar, each in its smallest cell, at chemical potentials midway between those of the film's equilibria with its two neighbouring solids. In rev-vdW-DF2's tests of this slab with Cl, CO and an adatom, a finer k-mesh than the energies' moved an energy of adsorption by up to 0.01 eV (1.1%), a wider cell (where the site was the same) by 0.006 eV (0.5%), and more held layers by 0.04 eV (3.5%), where the percentages are of those energies' mean size. The film is taken to be this form of the crystal, though it may grow in another, or be amorphous.", "method": "Plane-wave PAW DFT. rev-vdW-DF2 made the structures and vibrations, from starts that learned potentials proposed, and r²SCAN+rVV10, optB88-vdW and RPBE are single points on those structures. optB88-vdW is close kin to rev-vdW-DF2, so their agreement shows little, and RPBE has no dispersion, so it binds large fragments too weakly. A star marks what is adsorbed. Each fragment is alone in its cell on a clean face, where a film that grows is crowded and rough. Energies are electronic, with no zero-point energy unless they say so. The slab is Ti24Si48, with its lowest 30 atoms held, in a cell of 1.36 nm² by 20 Å, with a dipole correction. Its k-mesh is 2×2 shifted for structures and 3×3 for energies, which are extrapolated from a Gaussian smearing of 0.2 eV. Each energy had a search for lower electronic states. rev-vdW-DF2's also tested for a magnet, and the other methods have spin only where it found one. Free molecules and solids were relaxed in rev-vdW-DF2 too, in cells and meshes of their own, and each method has one cutoff for them and the slab. Atoms count as bonded within 1.22 times the sum of their covalent radii plus 0.1 Å, and hollows of different stacking aren't told apart. Wavenumbers are with the slab held still, so by the reduced mass the stretch of a bond to one of its atoms is too low, by up to about half where that atom is much the lighter.", "search": "The learned potential PET-MAD relaxed 32 starts, which were made by docking it at random sites. Another learned potential relaxed 48 more starts. DFT relaxed 2 of the proposed structures.", "known_errors": ["Against 9 binding energies of H, O and small molecules on Ru, Rh and Ir, derived from measurements, the mean absolute error was 0.33 eV (29% of the mean size) in rev-vdW-DF2, 0.49 (43%) in r²SCAN+rVV10, 0.33 (29%) in optB88-vdW and 0.29 (25%) in RPBE. In rev-vdW-DF2, all of them were too strong. RPBE's error is mostly that of NH₃ and two alkanes, which it binds too weakly or not at all. In rev-vdW-DF2, 7 differences between them of over 0.2 eV (0.61 on average) were 25% off, and 100% had the right sign. So rev-vdW-DF2 missed our pass mark (0.2 eV and 25%, with differences under 50% off and 85% right in sign). Trends between faces are barely tested. No measured case had a halogen, a precursor or a large ligand, or was on Mo or a compound.", "A random 75 early fragments were searched again, about three times as hard and from another seed. In rev-vdW-DF2 that found a state over 0.1 eV lower (3% of a mean formation energy) in 6 of them, by at most 0.8 eV. The larger ones among them had had about 50 to 65 starts on PET-MAD, where later ones have 112."], "formation_energy_eV": {"reaction": "0.5 H2(g) → H*", "rev-vdW-DF2": -0.26, "r²SCAN+rVV10": -0.31, "optB88-vdW": -0.25, "RPBE": -0.13, "range": "0.18 eV, 76% of their mean size (0.06 eV without RPBE)", "signs": "agree"}, "in_rev-vdW-DF2": {"bonded": "H to 1 Si and 1 Ti", "bonds_to_the_slab_Å": {"H1–Si(s)": [1.64], "H1–Ti(s)": [1.93]}, "bader_charge_e": -0.6, "work_function_eV": {"clean": 4.68, "with_it": 4.67}, "d_band_centre_of_the_bonded_atoms_when_clean_eV": 1.13, "largest_move_of_a_slab_atom_Å": 0.07, "wavenumbers_cm-1": "496 1014 1397", "poses_and_their_eV_above_it_on_the_structures_mesh": [["H to 1 Si and 1 Ti", 0.0], ["H to 1 Si and 1 Ti", 0.18]], "structure_Å": "H1 0.00 0.00 0.51; Ti(s) -1.01 0.76 -0.95; Si(s) 0.89 -0.77 -0.63"}, "run_times": ["a search for a fragment's poses with the learned potential PET-MAD (73 atoms): 61 s on 16 vCPUs (AMD EPYC).", "relaxations with a learned potential, and not DFT (73 atoms): 2 s on one shared H100.", "rev-vdW-DF2 relaxation of a slab, 3 runs (72 to 73 atoms): 25 to 66 s each on 16 vCPUs (AMD EPYC).", "rev-vdW-DF2 single point on a slab, with a search for lower electronic states, 3 runs (72 to 73 atoms): 29 to 251 s each on 16 vCPUs (AMD EPYC).", "r²SCAN+rVV10 single point on a slab, with a search for lower electronic states, 2 runs (72 to 73 atoms): 90 to 92 s each on 16 vCPUs (AMD EPYC).", "optB88-vdW single point on a slab, with a search for lower electronic states, 2 runs (72 to 73 atoms): 30 to 48 s each on 16 vCPUs (AMD EPYC).", "RPBE single point on a slab, with a search for lower electronic states, 2 runs (72 to 73 atoms): 27 to 28 s each on 16 vCPUs (AMD EPYC).", "rev-vdW-DF2 force constants of an adsorbate by finite differences in the DFT code (73 atoms): 80 s on 16 vCPUs (AMD EPYC)."]}